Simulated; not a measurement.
{"formula": "KNiCl3", "space_group": "P6_3cm", "property": "infrared spectrum", "method": {"name": "r²SCAN+U (U = 2.4 eV on Ni), from the harmonic vibrations at Γ and the Born charges, with those charges from Berry phases, and with the electronic permittivity in HSE06", "program": "dft", "known_error": "In our tests of r²SCAN on 200 measured infrared and Raman lines of 41 crystals, half of the frequencies were within 1.6% and nine in ten within 7%, soft ones worst, but no intensity was compared with a measurement; none of those tests was on a magnet."}, "notes": ["In our tests HSE06's electronic permittivity was 5% below the measured one in MnO, and 7 to 25% below PBEsol+U's in four oxides.", "By symmetry, the optical modes are 15E2, seen in Raman spectra alone; 8A1 + 14E1, seen in both Raman and infrared spectra; and 6A2 + 6B1 + 9B2, seen in neither.", "Only a few kinds of bond are examined in naming a mode's motion, so it may also stretch others.", "The magnetic order has less symmetry than the atoms, and the modes are averaged over its domains, so any splitting that it causes is left out.", "The lines are at their harmonic, transverse frequencies. Stability away from Γ wasn't calculated. Intensities are areas, averaged over directions and for a mole of the formula as it's written. A relative one has the largest as 100, and is null where symmetry forbids the line. Brackets give the direction of the field that is absorbed. Only the main shares of the kinetic energy are given.", "The remaining notes are on the crystal's structure and ground state.", "In our tests on five chlorides and bromides, the gap in r²SCAN with a U was up to 1.5 eV too narrow.", "r²SCAN+U can choose the wrong magnetic order, or give one to a crystal that really has none."], "caution": "Some of these results are doubtful; see the notes after them.", "structure": {"cell": {"a": 11.813, "c": 5.988}, "sites": [["K", "6c", 0.3355, 0, 0], ["Ni", "2a", 0, 0, 0.1587], ["Ni", "4b", "1/3", "2/3", 0.3157], ["Cl", "6c", 0.1604, 0, 0.4058], ["Cl", "12d", 0.1737, 0.5056, 0.5677]], "relaxed_in": "r²SCAN+U (U = 2.4 eV on Ni)", "starting_structure": "a measured one from the Crystallography Open Database"}, "values": {"infrared_active_lines": 22, "strongest_line_cm-1": 255, "its_intensity_km_per_mol": 177, "total_intensity_km_per_mol": 572, "highest_polar_longitudinal_frequency_cm-1": 284, "lines": [{"frequency_cm-1": 11, "symmetry": "A2", "relative_intensity": null, "raman_active": false, "kinetic_energy": "Cl 100%"}, {"frequency_cm-1": 18, "symmetry": "B1", "relative_intensity": null, "raman_active": false, "kinetic_energy": "Cl 64%, Ni 34%"}, {"frequency_cm-1": 37, "symmetry": "A1 (∥ c)", "relative_intensity": 0, "raman_active": true, "kinetic_energy": "Cl 62%, Ni 37%"}, {"frequency_cm-1": 41, "symmetry": "A2", "relative_intensity": null, "raman_active": false, "kinetic_energy": "Cl 96%"}, {"frequency_cm-1": 46, "symmetry": "B2", "relative_intensity": null, "raman_active": false, "kinetic_energy": "K 64%, Cl 36%"}, {"frequency_cm-1": 51, "symmetry": "E1 (⊥ c)", "relative_intensity": 17, "raman_active": true, "kinetic_energy": "K 90%"}, {"frequency_cm-1": 52, "symmetry": "E2", "relative_intensity": null, "raman_active": true, "kinetic_energy": "K 95%"}, {"frequency_cm-1": 55, "symmetry": "E1 (⊥ c)", "relative_intensity": 0, "raman_active": true, "kinetic_energy": "Cl 49%, Ni 36%"}, {"frequency_cm-1": 61, "symmetry": "E2", "relative_intensity": null, "raman_active": true, "kinetic_energy": "Cl 47%, Ni 37%, K 16%"}, {"frequency_cm-1": 61, "symmetry": "B2", "relative_intensity": null, "raman_active": false, "kinetic_energy": "Cl 63%, K 37%"}, {"frequency_cm-1": 64, "symmetry": "A1 (∥ c)", "relative_intensity": 18, "raman_active": true, "kinetic_energy": "K 84%"}, {"frequency_cm-1": 71, "symmetry": "A2", "relative_intensity": null, "raman_active": false, "kinetic_energy": "K 95%"}, {"frequency_cm-1": 79, "symmetry": "E2", "relative_intensity": null, "raman_active": true, "kinetic_energy": "K 89%"}, {"frequency_cm-1": 80, "symmetry": "E1 (⊥ c)", "relative_intensity": 32, "raman_active": true, "kinetic_energy": "K 82%"}, {"frequency_cm-1": 93, "symmetry": "B2", "relative_intensity": null, "raman_active": false, "kinetic_energy": "K 97%"}, {"frequency_cm-1": 94, "symmetry": "E1 (⊥ c)", "relative_intensity": 15, "raman_active": true, "kinetic_energy": "K 85%"}, {"frequency_cm-1": 95, "symmetry": "E2", "relative_intensity": null, "raman_active": true, "kinetic_energy": "K 91%"}, {"frequency_cm-1": 107, "symmetry": "B1", "relative_intensity": null, "raman_active": false, "kinetic_energy": "Cl 74%, K 25%"}, {"frequency_cm-1": 110, "symmetry": "B1", "relative_intensity": null, "raman_active": false, "kinetic_energy": "K 71%, Cl 28%"}, {"frequency_cm-1": 116, "symmetry": "A1 (∥ c)", "relative_intensity": 2, "raman_active": true, "kinetic_energy": "K 93%"}, {"frequency_cm-1": 117, "symmetry": "B1", "relative_intensity": null, "raman_active": false, "kinetic_energy": "Cl 98%"}, {"frequency_cm-1": 122, "symmetry": "A1 (∥ c)", "relative_intensity": 0, "raman_active": true, "kinetic_energy": "Cl 99%"}, {"frequency_cm-1": 127, "symmetry": "E2", "relative_intensity": null, "raman_active": true, "kinetic_energy": "Cl 77%, Ni 21%"}, {"frequency_cm-1": 132, "symmetry": "E2", "relative_intensity": null, "raman_active": true, "kinetic_energy": "Cl 70%, Ni 30%"}, {"frequency_cm-1": 133, "symmetry": "E1 (⊥ c)", "relative_intensity": 0, "raman_active": true, "kinetic_energy": "Cl 61%, Ni 38%"}, {"frequency_cm-1": 136, "symmetry": "E1 (⊥ c)", "relative_intensity": 1, "raman_active": true, "kinetic_energy": "Cl 75%, Ni 24%"}, {"frequency_cm-1": 137, "symmetry": "E2", "relative_intensity": null, "raman_active": true, "kinetic_energy": "Cl 56%, Ni 44%"}, {"frequency_cm-1": 137, "symmetry": "E2", "relative_intensity": null, "raman_active": true, "kinetic_energy": "Cl 69%, Ni 30%"}, {"frequency_cm-1": 139, "symmetry": "E2", "relative_intensity": null, "raman_active": true, "kinetic_energy": "Cl 70%, Ni 29%"}, {"frequency_cm-1": 140, "symmetry": "E1 (⊥ c)", "relative_intensity": 0, "raman_active": true, "kinetic_energy": "Cl 86%"}, {"frequency_cm-1": 144, "symmetry": "E1 (⊥ c)", "relative_intensity": 3, "raman_active": true, "kinetic_energy": "Cl 95%"}, {"frequency_cm-1": 170, "symmetry": "E1 (⊥ c)", "relative_intensity": 0, "raman_active": true, "kinetic_energy": "Cl 83%, Ni 15%"}, {"frequency_cm-1": 171, "symmetry": "E2", "relative_intensity": null, "raman_active": true, "kinetic_energy": "Cl 86%"}, {"frequency_cm-1": 173, "symmetry": "E1 (⊥ c)", "relative_intensity": 5, "raman_active": true, "kinetic_energy": "Cl 85%, Ni 15%"}, {"frequency_cm-1": 187, "symmetry": "A2", "relative_intensity": null, "raman_active": false, "kinetic_energy": "Ni 55%, Cl 44%"}, {"frequency_cm-1": 188, "symmetry": "B2", "relative_intensity": null, "raman_active": false, "kinetic_energy": "Ni 55%, Cl 44%"}, {"frequency_cm-1": 192, "symmetry": "B2", "relative_intensity": null, "raman_active": false, "kinetic_energy": "Ni 60%, Cl 40%"}, {"frequency_cm-1": 195, "symmetry": "B1", "relative_intensity": null, "raman_active": false, "kinetic_energy": "Ni 64%, Cl 36%", "motion": "stretches Ni–Cl"}, {"frequency_cm-1": 196, "symmetry": "A1 (∥ c)", "relative_intensity": 79, "raman_active": true, "kinetic_energy": "Ni 63%, Cl 37%", "motion": "stretches Ni–Cl"}, {"frequency_cm-1": 198, "symmetry": "A1 (∥ c)", "relative_intensity": 49, "raman_active": true, "kinetic_energy": "Ni 61%, Cl 39%", "motion": "stretches Ni–Cl"}, {"frequency_cm-1": 199, "symmetry": "E2", "relative_intensity": null, "raman_active": true, "kinetic_energy": "Cl 86%", "motion": "stretches Ni–Cl"}, {"frequency_cm-1": 201, "symmetry": "E2", "relative_intensity": null, "raman_active": true, "kinetic_energy": "Cl 98%", "motion": "stretches Ni–Cl"}, {"frequency_cm-1": 201, "symmetry": "E1 (⊥ c)", "relative_intensity": 0, "raman_active": true, "kinetic_energy": "Cl 82%, Ni 18%", "motion": "stretches Ni–Cl"}, {"frequency_cm-1": 203, "symmetry": "E2", "relative_intensity": null, "raman_active": true, "kinetic_energy": "Cl 84%, Ni 16%", "motion": "stretches Ni–Cl"}, {"frequency_cm-1": 205, "symmetry": "E1 (⊥ c)", "relative_intensity": 0, "raman_active": true, "kinetic_energy": "Cl 91%", "motion": "stretches Ni–Cl"}, {"frequency_cm-1": 207, "symmetry": "E2", "relative_intensity": null, "raman_active": true, "kinetic_energy": "Cl 82%, Ni 18%", "motion": "stretches Ni–Cl"}, {"frequency_cm-1": 231, "symmetry": "A2", "relative_intensity": null, "raman_active": false, "kinetic_energy": "Cl 100%"}, {"frequency_cm-1": 233, "symmetry": "B2", "relative_intensity": null, "raman_active": false, "kinetic_energy": "Cl 100%"}, {"frequency_cm-1": 235, "symmetry": "B2", "relative_intensity": null, "raman_active": false, "kinetic_energy": "Cl 99%"}, {"frequency_cm-1": 255, "symmetry": "E1 (⊥ c)", "relative_intensity": 100, "raman_active": true, "kinetic_energy": "Cl 51%, Ni 49%", "motion": "stretches Ni–Cl"}, {"frequency_cm-1": 271, "symmetry": "B1", "relative_intensity": null, "raman_active": false, "kinetic_energy": "Cl 100%", "motion": "stretches Ni–Cl"}, {"frequency_cm-1": 273, "symmetry": "A1 (∥ c)", "relative_intensity": 0, "raman_active": true, "kinetic_energy": "Cl 99%", "motion": "stretches Ni–Cl"}, {"frequency_cm-1": 273, "symmetry": "E1 (⊥ c)", "relative_intensity": 0, "raman_active": true, "kinetic_energy": "Cl 55%, Ni 44%", "motion": "stretches Ni–Cl"}, {"frequency_cm-1": 274, "symmetry": "E2", "relative_intensity": null, "raman_active": true, "kinetic_energy": "Cl 56%, Ni 43%", "motion": "stretches Ni–Cl"}, {"frequency_cm-1": 274, "symmetry": "A2", "relative_intensity": null, "raman_active": false, "kinetic_energy": "Cl 56%, Ni 44%", "motion": "stretches Ni–Cl"}, {"frequency_cm-1": 276, "symmetry": "B2", "relative_intensity": null, "raman_active": false, "kinetic_energy": "Cl 56%, Ni 43%", "motion": "stretches Ni–Cl"}, {"frequency_cm-1": 279, "symmetry": "A1 (∥ c)", "relative_intensity": 0, "raman_active": true, "kinetic_energy": "Cl 100%", "motion": "stretches Ni–Cl"}, {"frequency_cm-1": 290, "symmetry": "B2", "relative_intensity": null, "raman_active": false, "kinetic_energy": "Cl 60%, Ni 40%", "motion": "stretches Ni–Cl"}]}, "ground_state": {"method": "r²SCAN+U", "program": "dft", "energy_above_hull_meV_per_atom": 0, "magnetic_order": "antiferromagnetic"}, "notes_on_the_results": {"notes": ["The Born charges, as means over directions and each element's atoms, are 1.29 for K, 1.77 for Ni and −1.02 for Cl. A line's dipole needn't follow from the mean Born charges, since their principal values run from 1.42 to 2.47 for Ni and from −1.30 to −0.61 for Cl.", "The lowest vibration at Γ, at 11 cm⁻¹, is too near zero to tell whether the crystal would distort.", "The remaining notes are on the crystal's structure and ground state.", "In rougher runs, whose k-points may differ, another magnetic order lies only 2.3 meV per Ni above the one that is given, and has a gap in r²SCAN+U that is about 0.3 eV narrower."]}, "run_times": {"this_property": ["r²SCAN+U finite-difference Γ-point phonons with their ground state (30 atoms, 16 k-points, spin-polarised): 21 min on 16 vCPUs (Intel Xeon).", "r²SCAN+U single point with Berry-phase polarisation, 31 runs (30 atoms, 16 k-points, spin-polarised): 16 s to 1.8 min each on 16 vCPUs, summing to 17 min.", "HSE06 single point (30 atoms, 12 k-points, spin-polarised): 2.5 min on 16 vCPUs (Intel Xeon).", "HSE06 DFPT permittivity and Born charges with their ground state (30 atoms, 12 k-points, further k-points of its own for the field's response, spin-polarised): 12 min on 32 vCPUs (Intel Xeon).", "Together these used 17 vCPU-hours."]}}